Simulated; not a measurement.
{"series": "A free film of monoclinic (P2₁/c) HfO2 with (-101) faces, 8 layers of cations thick, bare", "what_changes": "the strain", "about": "These values are gathered from the members' own records, and the series may have further members that aren't given here. A pair of members is compared in the methods that have both. The methods disagree on it if two put it in opposite orders, each by more than any stated margin, and it's otherwise too close to tell if one is within that margin. Signs are counted likewise. A percentage is null where the mean size is within the margin. Agreement between methods doesn't show that they're right.", "quantities": [{"quantity": "the mean surface energy of its two faces, in J/m²", "methods_and_checks": ["Single points, in VASP unless another code is named, on r²SCAN+rVV10 structures that the learned potential PET-MAD searched, at 0 K with static nuclei. One-shot HSE06 is HSE06's energy and levels on r²SCAN+rVV10's orbitals, without self-consistency. r²SCAN+rVV10's bare surface energies, as means over Wulff shapes, against 17 measured on oxides, nearly all by calorimetry on powders: 28% off on average (our mark is 25%), and 7 are too large in size; the changes between them are 79% off (mark 50%), and 37 of 49 go the right way. This missed our marks. The measurements disagree too: monoclinic ZrO2 has 3.45 J/m² by its heat of solution (Radha et al., 2009), and 1.93 by that of adsorbing water (Drazin and Castro, 2015). r²SCAN+rVV10's shifts of the outer atoms, against 18 from diffraction on TiO2, Al2O3, MgO and ZnO: 64% off on average (our mark is 40%), and 12 are too large in size; 16 of 18 have the right sign. This missed our marks. A search with twice the effort, from another seed, found a lower form, by over 0.02 J/m², in 0 of 40 bare films that keep their phase. The largest gain was 0.00 J/m², or 0% of their mean surface energy. The records give the forms so found, but a film with no such start may have missed as much."], "members": [{"member": "at -3% biaxial strain", "r²SCAN+rVV10": 1.793, "r²SCAN": 1.541, "PBEsol": 1.445, "LDA": 1.706, "one-shot HSE06": 1.391, "HSE06": 1.388}, {"member": "at -1.5% biaxial strain", "r²SCAN+rVV10": 1.855, "r²SCAN": 1.597, "PBEsol": 1.497, "LDA": 1.751, "one-shot HSE06": 1.444, "HSE06": 1.439}, {"member": "at its crystal's own lattice", "r²SCAN+rVV10": 1.85, "r²SCAN": 1.616, "PBEsol": 1.496, "LDA": 1.713, "one-shot HSE06": 1.473, "HSE06": 1.467}, {"member": "at +1.5% biaxial strain", "r²SCAN+rVV10": 1.757, "r²SCAN": 1.555, "PBEsol": 1.415, "LDA": 1.573, "one-shot HSE06": 1.425, "HSE06": 1.42}, {"member": "at +3% biaxial strain", "r²SCAN+rVV10": 1.659, "r²SCAN": 1.462, "PBEsol": 1.327, "LDA": 1.471, "one-shot HSE06": 1.334, "HSE06": 1.33}, {"member": "with its lattice free", "r²SCAN+rVV10": 1.768, "r²SCAN": 1.543, "PBEsol": 1.411, "LDA": 1.603, "one-shot HSE06": 1.402, "HSE06": 1.397}], "agreement": {"margin": 0.02, "all methods": {"on_each_member's_sign": {"agree": 6, "disagree": 0}, "on_each_pair's_order": {"agree": 9, "disagree": 3, "too_close_to_tell": 3}}, "r²SCAN against r²SCAN+rVV10": {"on_each_member's_sign": {"agree": 6, "disagree": 0}, "on_each_pair's_order": {"agree": 11, "disagree": 0, "too_close_to_tell": 4}, "mean_difference": -0.228, "mean_absolute_difference_as_percent_of_the_mean_size": 12.8, "mean_absolute_difference_in_changes_between_members_as_percent_of_their_mean_size": 36.1}, "PBEsol against r²SCAN+rVV10": {"on_each_member's_sign": {"agree": 6, "disagree": 0}, "on_each_pair's_order": {"agree": 13, "disagree": 0, "too_close_to_tell": 2}, "mean_difference": -0.348, "mean_absolute_difference_as_percent_of_the_mean_size": 19.6, "mean_absolute_difference_in_changes_between_members_as_percent_of_their_mean_size": 14.1}, "LDA against r²SCAN+rVV10": {"on_each_member's_sign": {"agree": 6, "disagree": 0}, "on_each_pair's_order": {"agree": 12, "disagree": 0, "too_close_to_tell": 3}, "mean_difference": -0.144, "mean_absolute_difference_as_percent_of_the_mean_size": 8.1, "mean_absolute_difference_in_changes_between_members_as_percent_of_their_mean_size": 60.2}, "one-shot HSE06 against r²SCAN+rVV10": {"on_each_member's_sign": {"agree": 6, "disagree": 0}, "on_each_pair's_order": {"agree": 10, "disagree": 1, "too_close_to_tell": 4}, "mean_difference": -0.369, "mean_absolute_difference_as_percent_of_the_mean_size": 20.7, "mean_absolute_difference_in_changes_between_members_as_percent_of_their_mean_size": 50.7}, "HSE06 against r²SCAN+rVV10": {"on_each_member's_sign": {"agree": 6, "disagree": 0}, "on_each_pair's_order": {"agree": 10, "disagree": 1, "too_close_to_tell": 4}, "mean_difference": -0.373, "mean_absolute_difference_as_percent_of_the_mean_size": 21.0, "mean_absolute_difference_in_changes_between_members_as_percent_of_their_mean_size": 50.7}}}, {"quantity": "the film's energy over the compound's usual crystal, in meV per cation", "methods_and_checks": ["Single points, in VASP unless another code is named, on r²SCAN+rVV10 structures that the learned potential PET-MAD searched, at 0 K with static nuclei. One-shot HSE06 is HSE06's energy and levels on r²SCAN+rVV10's orbitals, without self-consistency. r²SCAN+rVV10's bare surface energies, as means over Wulff shapes, against 17 measured on oxides, nearly all by calorimetry on powders: 28% off on average (our mark is 25%), and 7 are too large in size; the changes between them are 79% off (mark 50%), and 37 of 49 go the right way. This missed our marks. The measurements disagree too: monoclinic ZrO2 has 3.45 J/m² by its heat of solution (Radha et al., 2009), and 1.93 by that of adsorbing water (Drazin and Castro, 2015). r²SCAN+rVV10's shifts of the outer atoms, against 18 from diffraction on TiO2, Al2O3, MgO and ZnO: 64% off on average (our mark is 40%), and 12 are too large in size; 16 of 18 have the right sign. This missed our marks. A search with twice the effort, from another seed, found a lower form, by over 0.02 J/m², in 0 of 40 bare films that keep their phase. The largest gain was 0.00 J/m², or 0% of their mean surface energy. The records give the forms so found, but a film with no such start may have missed as much."], "members": [{"member": "at -3% biaxial strain", "r²SCAN+rVV10": 528.4, "r²SCAN": 468.6, "PBEsol": 431.2, "LDA": 469.1, "one-shot HSE06": 422.1, "HSE06": 420.3}, {"member": "at -1.5% biaxial strain", "r²SCAN+rVV10": 505.8, "r²SCAN": 440.6, "PBEsol": 408.0, "LDA": 458.6, "one-shot HSE06": 395.5, "HSE06": 393.7}, {"member": "at its crystal's own lattice", "r²SCAN+rVV10": 500.7, "r²SCAN": 437.3, "PBEsol": 404.7, "LDA": 463.7, "one-shot HSE06": 398.5, "HSE06": 397.1}, {"member": "at +1.5% biaxial strain", "r²SCAN+rVV10": 508.8, "r²SCAN": 449.1, "PBEsol": 414.7, "LDA": 477.0, "one-shot HSE06": 418.3, "HSE06": 417.4}, {"member": "at +3% biaxial strain", "r²SCAN+rVV10": 551.5, "r²SCAN": 487.6, "PBEsol": 456.1, "LDA": 535.0, "one-shot HSE06": 461.4, "HSE06": 460.8}, {"member": "with its lattice free", "r²SCAN+rVV10": 478.5, "r²SCAN": 417.7, "PBEsol": 382.0, "LDA": 433.7, "one-shot HSE06": 379.4, "HSE06": 378.2}], "agreement": {"margin": 3.0, "all methods": {"on_each_member's_sign": {"agree": 6, "disagree": 0}, "on_each_pair's_order": {"agree": 12, "disagree": 2, "too_close_to_tell": 1}}, "r²SCAN against r²SCAN+rVV10": {"on_each_member's_sign": {"agree": 6, "disagree": 0}, "on_each_pair's_order": {"agree": 14, "disagree": 0, "too_close_to_tell": 1}, "mean_difference": -62.1, "mean_absolute_difference_as_percent_of_the_mean_size": 12.1, "mean_absolute_difference_in_changes_between_members_as_percent_of_their_mean_size": 9.4}, "PBEsol against r²SCAN+rVV10": {"on_each_member's_sign": {"agree": 6, "disagree": 0}, "on_each_pair's_order": {"agree": 14, "disagree": 0, "too_close_to_tell": 1}, "mean_difference": -96.2, "mean_absolute_difference_as_percent_of_the_mean_size": 18.8, "mean_absolute_difference_in_changes_between_members_as_percent_of_their_mean_size": 5.4}, "LDA against r²SCAN+rVV10": {"on_each_member's_sign": {"agree": 6, "disagree": 0}, "on_each_pair's_order": {"agree": 12, "disagree": 2, "too_close_to_tell": 1}, "mean_difference": -39.4, "mean_absolute_difference_as_percent_of_the_mean_size": 7.7, "mean_absolute_difference_in_changes_between_members_as_percent_of_their_mean_size": 59.4}, "one-shot HSE06 against r²SCAN+rVV10": {"on_each_member's_sign": {"agree": 6, "disagree": 0}, "on_each_pair's_order": {"agree": 13, "disagree": 0, "too_close_to_tell": 2}, "mean_difference": -99.8, "mean_absolute_difference_as_percent_of_the_mean_size": 19.5, "mean_absolute_difference_in_changes_between_members_as_percent_of_their_mean_size": 33.6}, "HSE06 against r²SCAN+rVV10": {"on_each_member's_sign": {"agree": 6, "disagree": 0}, "on_each_pair's_order": {"agree": 12, "disagree": 1, "too_close_to_tell": 2}, "mean_difference": -101.0, "mean_absolute_difference_as_percent_of_the_mean_size": 19.7, "mean_absolute_difference_in_changes_between_members_as_percent_of_their_mean_size": 35.6}}}, {"quantity": "the film's gap, in eV", "methods_and_checks": ["Single points, in VASP unless another code is named, on r²SCAN+rVV10 structures that the learned potential PET-MAD searched, at 0 K with static nuclei. One-shot HSE06 is HSE06's energy and levels on r²SCAN+rVV10's orbitals, without self-consistency. The crystals' ionisation energies in HSE06, one-shot or self-consistent, against 9 from photoemission on oxides and GaN: 7% off on average (our mark is 10%), and 3 are too large in size; the changes between them are 71% off (mark 50%), and 24 of 27 go the right way. This missed our marks. A search with twice the effort, from another seed, found a lower form, by over 0.02 J/m², in 0 of 40 bare films that keep their phase. The largest gain was 0.00 J/m², or 0% of their mean surface energy. The records give the forms so found, but a film with no such start may have missed as much. One-shot gaps are wider than self-consistent ones by 10% in TiO2, 32% in CeO2, and within 5% of them in our other compounds that had both."], "members": [{"member": "at -3% biaxial strain", "r²SCAN+rVV10": 4.42, "one-shot HSE06": 5.6, "HSE06": 5.47}, {"member": "at -1.5% biaxial strain", "r²SCAN+rVV10": 4.31, "one-shot HSE06": 5.53, "HSE06": 5.41}, {"member": "at its crystal's own lattice", "r²SCAN+rVV10": 4.52, "one-shot HSE06": 5.73, "HSE06": 5.61}, {"member": "at +1.5% biaxial strain", "r²SCAN+rVV10": 4.76, "one-shot HSE06": 5.98, "HSE06": 5.82}, {"member": "at +3% biaxial strain", "r²SCAN+rVV10": 4.71, "one-shot HSE06": 5.83, "HSE06": 5.67}, {"member": "with its lattice free", "r²SCAN+rVV10": 4.65, "one-shot HSE06": 5.86, "HSE06": 5.76}], "agreement": {"margin": 0.05, "all methods": {"on_each_member's_sign": {"agree": 6, "disagree": 0}, "on_each_pair's_order": {"agree": 13, "disagree": 1, "too_close_to_tell": 1}}, "one-shot HSE06 against r²SCAN+rVV10": {"on_each_member's_sign": {"agree": 6, "disagree": 0}, "on_each_pair's_order": {"agree": 13, "disagree": 0, "too_close_to_tell": 2}, "mean_difference": 1.19, "mean_absolute_difference_as_percent_of_the_mean_size": 26.2, "mean_absolute_difference_in_changes_between_members_as_percent_of_their_mean_size": 19.1}, "HSE06 against r²SCAN+rVV10": {"on_each_member's_sign": {"agree": 6, "disagree": 0}, "on_each_pair's_order": {"agree": 13, "disagree": 1, "too_close_to_tell": 1}, "mean_difference": 1.06, "mean_absolute_difference_as_percent_of_the_mean_size": 23.3, "mean_absolute_difference_in_changes_between_members_as_percent_of_their_mean_size": 28.6}}}, {"quantity": "the crystal's ionisation energy through the film's faces, as their mean, in eV", "methods_and_checks": ["Single points, in VASP unless another code is named, on r²SCAN+rVV10 structures that the learned potential PET-MAD searched, at 0 K with static nuclei. One-shot HSE06 is HSE06's energy and levels on r²SCAN+rVV10's orbitals, without self-consistency. The crystals' ionisation energies in HSE06, one-shot or self-consistent, against 9 from photoemission on oxides and GaN: 7% off on average (our mark is 10%), and 3 are too large in size; the changes between them are 71% off (mark 50%), and 24 of 27 go the right way. This missed our marks. A search with twice the effort, from another seed, found a lower form, by over 0.02 J/m², in 0 of 40 bare films that keep their phase. The largest gain was 0.00 J/m², or 0% of their mean surface energy. The records give the forms so found, but a film with no such start may have missed as much. One-shot gaps are wider than self-consistent ones by 10% in TiO2, 32% in CeO2, and within 5% of them in our other compounds that had both."], "members": [{"member": "at -3% biaxial strain", "r²SCAN+rVV10": 6.91, "one-shot HSE06": 7.65, "HSE06": 7.61}, {"member": "at -1.5% biaxial strain", "r²SCAN+rVV10": 6.88, "one-shot HSE06": 7.62, "HSE06": 7.58}, {"member": "at its crystal's own lattice", "r²SCAN+rVV10": 7.04, "one-shot HSE06": 7.78, "HSE06": 7.74}, {"member": "at +1.5% biaxial strain", "r²SCAN+rVV10": 6.64, "one-shot HSE06": 7.37, "HSE06": 7.3}, {"member": "at +3% biaxial strain", "r²SCAN+rVV10": 6.57, "one-shot HSE06": 7.3, "HSE06": 7.22}, {"member": "with its lattice free", "r²SCAN+rVV10": 7.12, "one-shot HSE06": 7.86, "HSE06": 7.82}], "agreement": {"margin": 0.05, "all methods": {"on_each_member's_sign": {"agree": 6, "disagree": 0}, "on_each_pair's_order": {"agree": 14, "disagree": 0, "too_close_to_tell": 1}}, "one-shot HSE06 against r²SCAN+rVV10": {"on_each_member's_sign": {"agree": 6, "disagree": 0}, "on_each_pair's_order": {"agree": 14, "disagree": 0, "too_close_to_tell": 1}, "mean_difference": 0.737, "mean_absolute_difference_as_percent_of_the_mean_size": 10.7, "mean_absolute_difference_in_changes_between_members_as_percent_of_their_mean_size": 2.0}, "HSE06 against r²SCAN+rVV10": {"on_each_member's_sign": {"agree": 6, "disagree": 0}, "on_each_pair's_order": {"agree": 14, "disagree": 0, "too_close_to_tell": 1}, "mean_difference": 0.685, "mean_absolute_difference_as_percent_of_the_mean_size": 10.0, "mean_absolute_difference_in_changes_between_members_as_percent_of_their_mean_size": 9.3}}}, {"quantity": "the mean surface stress, in N/m", "methods_and_checks": ["Single points, in VASP unless another code is named, on r²SCAN+rVV10 structures that the learned potential PET-MAD searched, at 0 K with static nuclei. One-shot HSE06 is HSE06's energy and levels on r²SCAN+rVV10's orbitals, without self-consistency. It hasn't been checked against measurements. A search with twice the effort, from another seed, found a lower form, by over 0.02 J/m², in 0 of 40 bare films that keep their phase. The largest gain was 0.00 J/m², or 0% of their mean surface energy. The records give the forms so found, but a film with no such start may have missed as much."], "members": [{"member": "at -3% biaxial strain", "r²SCAN+rVV10": 3.82}, {"member": "at -1.5% biaxial strain", "r²SCAN+rVV10": 3.42}, {"member": "at its crystal's own lattice", "r²SCAN+rVV10": 1.65}, {"member": "at +1.5% biaxial strain", "r²SCAN+rVV10": -1.42}, {"member": "at +3% biaxial strain", "r²SCAN+rVV10": -1.82}]}]}